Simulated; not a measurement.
{"material": "amorphous SiO₂/largely crystalline HfO₂ with an oxide layer of 50% Ca and 50% Sr", "family": "dipole layers between amorphous silica and largely crystalline hafnia", "design": {"dopant": "Sr", "codopant": "Ca", "share": 50}, "added_cations_1e14_per_cm2": {"Ca": 3.63, "Sr": 3.63}, "method": "Learned potentials made this structure. NEP89 quenched the two films, and PET-MAD relaxed them, and then, with every mass set to 25 u, melted the middle of the stack at 5000 K, held it at 3200 K for 4.5 ps, cooled it to 1400 K in 9 ps and then to 100 K, and relaxed it. r²SCAN at 500 eV (PAW, Γ point, dipole correction) then relaxed it for up to 12 steps, towards 0.12 eV/Å. Atoms tagged 0 stayed where the potentials put them, and those tagged 2 moved as one body. The undoped stacks' and crystalline oxides' values were calculated beforehand in the DFT code, with the same PAW files. A threshold shift is the vacuum step of a blank, which is the same stack with a layer of HfO₂, less this stack's.", "check_against_measurements": "This method missed its check: for six elements, differences between mean shifts were 0.32 V off, where 0.25 was allowed and predicting no change gives 0.44. That supports a large change's direction, and not its size. The other quantities are unchecked. No measured shift was compared for Ca. Measured with Sr alone, in other stacks: the most negative of five caps of unknown dose (Kirsch et al., Applied Physics Letters, 2008), whose shifts were 0.25 to 0.6 V in size (Sivasubramani et al., VLSI Symposium 2007).", "limits": "There is no silicon channel, gate metal or fixed charge, and the layer was put at the interface by hand. The potentials have no explicit long-range electrostatics. PET-MAD's energies favour large dipoles more than r²SCAN's do, so it probably exaggerates differences between layers. The slab's free faces can set its gap. The melt's height is fixed by an assumed volume for each oxide, which the added thickness mostly repeats.", "note": "This is one small glass. Its step scatters from glass to glass by 0.6 to 1.2 V, depending on the layer, so only the mean of many is a prediction. A state's shares are as the DFT code divides it among the atoms, and another division would give other shares.", "zero_of_the_shifts": "The blank only adds HfO₂ to HfO₂, which should shift nothing, yet its vacuum step lies 0.26 ± 0.05 V from that of the stack with no layer, for an unknown cause. So the zero of these shifts is unsure by about that much, and those from the blank were mostly more negative than the measured ones.", "threshold_shift_of_all_cells_V": {"mean": -1.178, "standard_error": 0.075, "cells": 127, "mean_from_the_stack_with_no_layer": -0.917}, "r2SCAN": {"vacuum_step_hafnia_less_silica_eV": 0.17, "slab_gap_eV": 3.83, "highest_filled_state_shares": {"O": 0.95, "Si": 0.0, "Hf": 0.04, "Ca": 0.0, "Sr": 0.0}, "lowest_empty_state_shares": {"O": 0.67, "Si": 0.24, "Hf": 0.0, "Ca": 0.02, "Sr": 0.07}, "threshold_shift_V": -1.593, "largest_force_left_eV_per_angstrom": 0.113, "dopants": {"Ca": {"effective_coordination_number": 4.38, "oxygen_bond_angstrom": 2.307, "share_of_its_oxygens_on_Si": 0.5, "share_of_its_oxygens_on_Hf": 0.56}, "Sr": {"effective_coordination_number": 4.59, "oxygen_bond_angstrom": 2.516, "share_of_its_oxygens_on_Si": 0.53, "share_of_its_oxygens_on_Hf": 0.53}}, "Si_O_Si_bridges": 43, "oxygens_on_one_Si": 10, "O_O_bonds": 0}, "structure_from_the_learned_potentials": {"cell_angstrom": [10.5, 10.5, 29.0], "elements": "O O Si O O O O O O Si Si O Si Si Si O O O Si O O O Si O O O Si Si O O Si O O O Si O Si O O Si O O O O O Si O Si O Si Si O O Si Si Si O O O O O Si O O O O Si Si O O O O Hf Hf O Hf O O Hf O Hf O O Hf Hf O Hf O Hf O O O O O O Hf O O O O O Hf O Hf O O Hf Hf O O Hf O O O O O O O O O Hf O O O O Hf O O Hf Hf Hf O O Hf O Hf Hf O O O O O Hf O O Ca Ca O Ca Sr O O O Sr O O Sr Ca O Sr", "tags": "1000010001111101010001000001111010010001110111011001110010010001001010101112121211112221212222111111221111212121222121221211221211112222222211221111111111111111", "positions_angstrom": [[5.508, 4.18, 10.349], [2.27, 1.735, 8.523], [4.449, 5.534, 6.326], [8.019, 7.15, 5.333], [8.524, 3.012, 6.558], [0.023, 5.129, 10.622], [5.318, 6.712, 5.585], [0.569, 9.319, 8.773], [6.514, 10.289, 7.823], [2.881, 0.777, 9.768], [2.303, 7.763, 12.135], [5.673, 8.746, 9.756], [1.02, 2.183, 11.948], [0.85, 2.201, 14.977], [6.81, 8.898, 8.641], [0.442, 1.61, 13.371], [5.598, 1.404, 5.96], [8.355, 9.028, 9.328], [6.651, 0.181, 6.225], [6.735, 7.722, 7.531], [9.37, 0.597, 7.977], [7.318, 5.641, 14.752], [8.494, 4.187, 7.67], [1.124, 5.967, 8.449], [9.398, 8.479, 7.024], [2.342, 7.92, 7.302], [1.857, 1.486, 6.935], [9.59, 3.824, 10.312], [4.286, 0.533, 10.6], [1.874, 3.502, 12.304], [6.654, 4.135, 11.593], [7.057, 4.287, 8.37], [3.664, 8.469, 11.532], [2.818, 5.676, 6.232], [5.484, 4.293, 8.715], [4.151, 4.381, 13.113], [4.62, 2.615, 6.458], [8.17, 0.663, 5.788], [8.886, 5.684, 7.254], [4.828, 9.49, 10.953], [1.468, 8.708, 13.109], [4.788, 10.049, 14.393], [1.88, 10.378, 6.704], [5.971, 9.731, 12.051], [10.223, 2.523, 11.038], [1.339, 5.891, 10.065], [4.791, 5.529, 7.921], [2.916, 4.784, 12.226], [7.526, 10.065, 14.068], [1.972, 9.331, 7.937], [1.638, 6.504, 6.982], [8.122, 4.051, 10.848], [2.38, 1.704, 15.212], [7.286, 6.525, 13.394], [9.27, 1.555, 6.654], [6.573, 7.714, 5.911], [1.332, 7.387, 10.794], [0.367, 1.914, 6.376], [4.869, 4.063, 5.726], [6.635, 2.954, 12.684], [4.868, 2.918, 8.06], [9.285, 6.987, 6.372], [3.149, 9.836, 8.929], [6.666, 5.677, 12.164], [9.59, 3.572, 8.698], [6.321, 9.27, 5.438], [6.076, 9.433, 13.662], [9.541, 9.507, 8.28], [1.854, 1.082, 11.028], [3.066, 2.214, 6.138], [2.713, 5.183, 10.6], [0.346, 6.641, 5.98], [4.926, 4.347, 19.47], [8.436, 4.215, 19.526], [10.228, 0.465, 19.839], [3.192, 0.712, 22.13], [6.729, 0.492, 20.014], [8.442, 9.804, 21.651], [5.033, 9.831, 19.57], [6.69, 7.398, 23.664], [10.19, 1.688, 18.093], [3.189, 3.159, 19.83], [10.17, 3.116, 19.705], [6.672, 1.846, 17.781], [10.191, 5.959, 22.141], [3.188, 4.585, 23.615], [8.445, 3.295, 23.237], [3.165, 7.079, 16.132], [4.943, 8.546, 23.235], [6.57, 8.496, 19.61], [1.443, 7.076, 21.849], [4.94, 1.83, 21.844], [4.942, 7.078, 21.846], [3.19, 9.836, 23.598], [1.386, 8.13, 17.964], [8.465, 9.651, 19.501], [1.593, 0.327, 17.903], [0.458, 3.785, 15.026], [8.359, 0.453, 17.933], [10.082, 6.648, 16.247], [10.19, 7.398, 23.664], [3.192, 5.959, 22.141], [6.693, 2.178, 15.852], [1.411, 4.248, 19.534], [6.291, 7.724, 16.665], [8.605, 3.012, 17.744], [6.691, 5.962, 22.138], [3.174, 1.785, 18.339], [10.196, 2.145, 23.658], [8.553, 8.171, 18.055], [8.442, 8.549, 23.236], [3.207, 0.482, 19.993], [8.447, 4.554, 21.658], [1.446, 1.829, 21.839], [1.437, 9.801, 21.651], [6.673, 3.18, 19.42], [6.694, 9.841, 23.607], [3.488, 8.506, 19.262], [4.947, 9.802, 21.652], [10.196, 4.588, 23.615], [1.468, 9.55, 19.457], [3.192, 2.142, 23.664], [4.935, 0.49, 17.92], [4.732, 3.034, 17.812], [4.937, 4.552, 21.658], [4.941, 3.295, 23.239], [6.658, 5.636, 20.043], [6.692, 4.588, 23.609], [3.064, 6.856, 18.143], [6.809, 6.963, 18.36], [10.224, 6.955, 18.298], [1.455, 2.851, 17.96], [8.44, 7.078, 21.847], [10.194, 0.71, 22.131], [6.692, 2.148, 23.66], [1.442, 8.545, 23.235], [6.692, 0.712, 22.132], [3.194, 7.396, 23.667], [10.191, 9.839, 23.606], [8.443, 1.829, 21.844], [8.377, 5.62, 18.064], [4.958, 5.853, 18.025], [1.444, 3.294, 23.237], [1.442, 4.55, 21.656], [3.158, 5.693, 19.956], [8.129, 1.705, 14.236], [5.17, 6.329, 15.463], [2.431, 6.274, 12.887], [8.904, 4.643, 16.041], [4.719, 2.235, 14.225], [10.219, 5.666, 19.96], [10.234, 8.474, 19.805], [8.671, 7.289, 13.139], [8.387, 8.359, 15.645], [10.215, 1.45, 15.907], [1.46, 5.556, 17.954], [2.629, 9.63, 15.456], [1.42, 5.808, 15.368], [6.162, 7.751, 13.782], [9.805, 8.753, 11.865]]}, "structure_after_r2SCAN": {"cell_angstrom": [10.5, 10.5, 29.0], "elements": "O O Si O O O O O O Si Si O Si Si Si O O O Si O O O Si O O O Si Si O O Si O O O Si O Si O O Si O O O O O Si O Si O Si Si O O Si Si Si O O O O O Si O O O O Si Si O O O O Hf Hf O Hf O O Hf O Hf O O Hf Hf O Hf O Hf O O O O O O Hf O O O O O Hf O Hf O O Hf Hf O O Hf O O O O O O O O O Hf O O O O Hf O O Hf Hf Hf O O Hf O Hf Hf O O O O O Hf O O Ca Ca O Ca Sr O O O Sr O O Sr Ca O Sr", "tags": "1000010001111101010001000001111010010001110111011001110010010001001010101112121211112221212222111111221111212121222121221211221211112222222211221111111111111111", "positions_angstrom": [[5.511, 4.18, 10.33], [2.27, 1.735, 8.523], [4.449, 5.534, 6.326], [8.019, 7.15, 5.333], [8.524, 3.012, 6.558], [0.131, 5.178, 10.626], [5.318, 6.712, 5.585], [0.569, 9.319, 8.773], [6.514, 10.289, 7.823], [2.918, 0.789, 9.716], [2.328, 7.909, 12.018], [5.594, 8.699, 9.649], [1.224, 2.26, 11.851], [0.991, 2.435, 14.822], [6.81, 8.898, 8.641], [0.766, 1.673, 13.282], [5.598, 1.404, 5.96], [8.344, 9.051, 9.313], [6.651, 0.181, 6.225], [6.735, 7.722, 7.531], [9.37, 0.597, 7.977], [7.438, 5.893, 14.392], [8.494, 4.187, 7.67], [1.124, 5.967, 8.449], [9.398, 8.479, 7.024], [2.342, 7.92, 7.302], [1.857, 1.486, 6.935], [9.68, 3.898, 10.302], [4.359, 0.639, 10.452], [2.222, 3.5, 12.095], [6.714, 4.253, 11.505], [7.057, 4.287, 8.37], [3.722, 8.63, 11.504], [2.818, 5.676, 6.232], [5.484, 4.293, 8.715], [4.289, 4.701, 13.082], [4.62, 2.615, 6.458], [8.17, 0.663, 5.788], [8.886, 5.684, 7.254], [4.868, 9.59, 10.816], [1.508, 8.837, 13.013], [5.04, 10.331, 14.065], [1.88, 10.378, 6.704], [6.148, 9.935, 11.715], [10.361, 2.626, 11.045], [1.405, 5.988, 10.046], [4.791, 5.529, 7.921], [3.068, 4.934, 12.108], [7.806, 10.219, 13.61], [1.972, 9.331, 7.937], [1.638, 6.504, 6.982], [8.206, 4.125, 10.816], [2.504, 1.968, 15.27], [7.4, 6.742, 13.02], [9.27, 1.555, 6.654], [6.573, 7.714, 5.911], [1.422, 7.516, 10.662], [0.367, 1.914, 6.376], [4.869, 4.063, 5.726], [6.697, 3.116, 12.621], [4.868, 2.918, 8.06], [9.285, 6.987, 6.372], [3.149, 9.836, 8.929], [6.683, 5.848, 11.878], [9.59, 3.572, 8.698], [6.321, 9.27, 5.438], [6.282, 9.668, 13.313], [9.541, 9.507, 8.28], [1.891, 1.041, 10.962], [3.066, 2.214, 6.138], [2.832, 5.319, 10.49], [0.346, 6.641, 5.98], [4.879, 4.528, 18.959], [8.38, 4.445, 19.043], [10.173, 0.664, 19.395], [3.151, 0.936, 21.608], [6.658, 0.743, 19.431], [8.401, 10.027, 21.129], [4.956, 10.058, 19.048], [6.65, 7.622, 23.142], [10.123, 1.898, 17.718], [3.144, 3.379, 19.23], [10.12, 3.341, 19.276], [6.644, 1.999, 17.436], [10.15, 6.183, 21.619], [3.147, 4.809, 23.093], [8.404, 3.519, 22.716], [3.22, 7.303, 15.678], [4.902, 8.77, 22.713], [6.505, 8.728, 19.093], [1.402, 7.299, 21.327], [4.899, 2.054, 21.322], [4.901, 7.302, 21.324], [3.149, 10.06, 23.076], [1.378, 8.333, 17.462], [8.423, 9.83, 19.012], [1.497, 0.526, 17.432], [0.641, 4.007, 14.646], [8.356, 0.615, 17.452], [10.062, 6.863, 15.786], [10.149, 7.622, 23.142], [3.151, 6.182, 21.619], [6.765, 2.268, 15.503], [1.365, 4.459, 19.037], [6.214, 7.93, 16.194], [8.533, 3.198, 17.34], [6.65, 6.186, 21.616], [3.089, 2.008, 17.706], [10.155, 2.369, 23.136], [8.507, 8.338, 17.609], [8.401, 8.773, 22.714], [3.16, 0.713, 19.448], [8.406, 4.778, 21.136], [1.405, 2.053, 21.317], [1.396, 10.025, 21.129], [6.612, 3.395, 18.992], [6.653, 10.065, 23.085], [3.46, 8.713, 18.743], [4.906, 10.026, 21.13], [10.156, 4.811, 23.094], [1.445, 9.762, 18.966], [3.151, 2.366, 23.142], [4.824, 0.636, 17.338], [4.743, 3.203, 17.273], [4.896, 4.775, 21.137], [4.9, 3.518, 22.718], [6.62, 5.854, 19.53], [6.651, 4.812, 23.087], [3.047, 7.041, 17.675], [6.758, 7.165, 17.876], [10.21, 7.171, 17.825], [1.338, 3.082, 17.478], [8.399, 7.302, 21.325], [10.153, 0.934, 21.609], [6.651, 2.372, 23.138], [1.401, 8.769, 22.714], [6.651, 0.936, 21.611], [3.153, 7.619, 23.145], [10.15, 10.063, 23.084], [8.402, 2.053, 21.323], [8.335, 5.822, 17.554], [4.922, 6.014, 17.517], [1.404, 3.518, 22.715], [1.401, 4.774, 21.134], [3.121, 5.908, 19.455], [8.247, 1.876, 14.02], [5.167, 6.435, 14.972], [2.454, 6.396, 12.724], [8.977, 4.829, 15.624], [4.81, 2.455, 14.149], [10.18, 5.885, 19.448], [10.213, 8.686, 19.298], [8.783, 7.454, 12.672], [8.365, 8.484, 15.268], [10.208, 1.758, 15.573], [1.439, 5.765, 17.444], [2.913, 9.774, 15.274], [1.424, 6.116, 14.946], [6.316, 7.992, 13.415], [9.822, 9.281, 11.925]]}, "run_times": ["melt and quench of 2 cells with the learned potential PET-MAD, 64 runs (160 atoms): 1,929 to 5,325 s each on 4 vCPUs (AMD EPYC, Intel Xeon).", "r²SCAN relaxation, 127 runs (160 atoms): 106 to 887 s each on 16 vCPUs (AMD EPYC, Intel Xeon).", "HSE06 single point, 4 runs (160 atoms): 398 to 723 s each on 16 vCPUs (AMD EPYC, Intel Xeon)."]}